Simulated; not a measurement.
{"material": "Ti₂Pd on Si(111)", "family": "metallic compounds on silicon and germanium", "design": {"semiconductor": "Si", "face": "(111)", "contact": "Ti2Pd"}, "name": "Ti₂Pd on Si(111)", "semiconductor": "Si", "semiconductor_face": "(111)", "contact": "Ti2Pd", "contact_structure": "relaxed from COD 1522585", "contact_space_group": "I4/mmm", "spin": "none, so any magnetic order is left out", "terminating_element": null, "segregated_element": null, "method": "Periodic cells of alternating semiconductor and contact, each with two interfaces and its own orientation of the contact, which takes the strain. The learned potential PET-MAD chose each cell's endings and arrangement. Our DFT code then relaxed all but the semiconductor's middle in r²SCAN (PAW, 480 eV). A barrier joins r²SCAN's Fermi level to the bulk's HSE06 band edges through the electrostatic potential in that middle, with spin–orbit coupling in the valence edge. It and the interface energy are means of the cell's two interfaces. The interface energy is against the bulk semiconductor and the strained contact, whose strain energy is the learned potential's, at the chemical potentials given, which are in the middle of any range that is left free, and against the pure element for any added atoms. That with no reservoir has each cell at the potentials that favour it least, of those that the two crystals allow. A relaxation has settled once its forces are under 0.12 eV/Å and the next step promises under 0.03 eV, or once they are under 0.35 eV/Å and two steps have gained under 0.03 eV.", "check_against_measurements": {"summary": "This method failed its comparison with measurements on such contacts. Against published barriers of 12 compound contacts on Si and Ge, half of them sputtered nitrides and most with one reading, it was 0.30 eV off (root mean square). The difference between two contacts was 0.36 eV off, which is worse than the 0.26 eV of predicting none, and had the right sign in only 7 of 18 pairs that differ by 0.2 eV or more. Three of the nitrides, including the worst miss, had an amorphous layer at the interface, which the calculation lacks, but it fails without them too. SiGe and interface energies are unchecked. So these values are this method's, and aren't known to be a real contact's.", "properties": {}}, "notes": ["every interface is clean and at 0 K; the search lets the outer 3 to 4 Å of each crystal mix, which for a reactive metal can take up most or all of the contact, as that may be only 11 Å thick", "the search is short and can miss the lowest arrangement, and the barriers have no image lowering or band bending", "the k-mesh is shifted to leave out the zone's centre, so states at a band's very edge aren't sampled; a negative barrier means that the Fermi level lies in the band, and its size is rough", "VASP supplied the band edges' small steps from the k-mesh to the true extrema, and the spin–orbit shift"], "caution": "Some of these results are doubtful; see the notes after them.", "electron_barrier_eV": 0.36, "hole_barrier_eV": 0.76, "hse06_band_gap_eV": 1.12, "interface_energy_J_per_m2": 0.05, "interface_energy_with_no_reservoir_J_per_m2": 0.28, "values_are": "means over the cells", "cells_without_a_result": 0, "barrier_standard_error_eV": 0.07, "barrier_standard_error_is": "from the 0.14 eV by which such a contact's cells usually scatter", "chemical_potentials_against_the_elements_eV": {"Si": 0.0, "Ti": -0.35, "Pd": -0.7}, "cells": [{"contact_face": "(103)", "contact_strains_percent": [-0.8, -2.1], "area_angstrom2": 102.5, "formula": "Pd32Si128Ti58", "electron_barrier_eV": 0.35, "hole_barrier_eV": 0.77, "interface_energy_J_per_m2": 0.18, "k_mesh": [4, 4, 1], "largest_force_eV_per_angstrom": 0.067, "relaxation_settled": true, "thickest_mixed_layer_angstrom": 2.3, "contact_atoms": 90, "contact_atoms_over_3.6_angstrom_from_the_semiconductors": 52, "structure_from_the_learned_potential": {"lattice_angstrom": [[-1.923, 9.993, 0.0], [-9.616, -3.331, 0.0], [-3.528, -5.959, 38.431]], "species": ["Ti", "Ti", "Pd", "Pd", "Ti", "Ti", "Ti", "Ti", "Ti", "Ti", "Ti", "Ti", "Pd", "Pd", "Pd", "Si", "Pd", "Pd", "Pd", "Pd", "Pd", "Ti", "Ti", "Ti", "Ti", "Ti", "Ti", "Ti", "Ti", "Ti", "Pd", "Si", "Si", "Si", "Si", "Si", "Si", "Si", "Si", "Si", "Si", "Si", "Si", "Si", "Si", "Si", "Si", "Si", "Si", "Si", "Si", "Si", "Si", "Si", "Si", "Si", "Si", "Si", "Si", "Si", "Si", "Si", "Si", "Si", "Si", "Si", "Si", "Si", "Si", "Si", "Si", "Si", "Si", "Si", "Si", "Si", "Si", "Si", "Si", "Si", "Si", "Si", "Si", "Si", "Si", "Si", "Si", "Si", "Si", "Si", "Si", "Si", "Si", "Si", "Si", "Si", "Si", "Si", "Si", "Si", "Si", "Si", "Si", "Si", "Si", "Si", "Si", "Si", "Si", "Si", "Si", "Si", "Si", "Si", "Si", "Si", "Si", "Si", "Si", "Si", "Si", "Si", "Si", "Si", "Si", "Si", "Si", "Si", "Si", "Si", "Si", "Si", "Si", "Si", "Si", "Si", "Si", "Si", "Si", "Si", "Si", "Si", "Si", "Si", "Si", "Si", "Si", "Si", "Si", "Si", "Si", "Si", "Si", "Si", "Si", "Si", "Si", "Pd", "Ti", "Ti", "Ti", "Ti", "Ti", "Ti", "Ti", "Ti", "Ti", "Pd", "Pd", "Pd", "Pd", "Pd", "Si", "Pd", "Pd", "Pd", "Ti", "Ti", "Ti", "Ti", "Ti", "Ti", "Ti", "Ti", "Pd", "Pd", "Ti", "Ti", "Ti", "Ti", "Ti", "Ti", "Ti", "Pd", "Pd", "Pd", "Pd", "Pd", "Ti", "Ti", "Ti", "Ti", "Ti", "Ti", "Ti", "Ti", "Ti", "Ti", "Pd", "Pd", "Pd", "Pd", "Pd", "Ti", "Ti", "Ti", "Ti", "Ti"], "cartesian_positions_angstrom": [[-3.024, 4.006, -15.952], [-6.825, 6.172, -15.796], [-4.056, 6.52, -15.885], [-5.728, 3.639, -15.864], [-3.391, -1.161, -15.681], [-8.358, 3.515, -15.73], [-4.588, 1.254, -15.83], [-1.426, 6.71, -15.911], [-1.843, 1.52, -15.631], [-9.903, 0.848, -15.662], [-9.583, 6.014, -15.874], [-6.172, -1.392, -15.843], [-2.692, 9.127, -15.502], [-7.288, 1.092, -15.544], [-8.884, -1.537, -15.363], [-5.044, 5.174, -14.034], [-3.895, 2.842, -13.825], [-2.404, 5.382, -13.85], [-10.408, 4.799, -13.72], [-5.545, -0.083, -13.703], [-8.944, 7.342, -13.646], [-7.718, 5.002, -13.417], [-6.308, 7.513, -13.386], [-2.987, 0.291, -13.334], [-9.38, 2.423, -13.375], [-3.591, 7.587, -13.367], [-6.404, 2.623, -13.375], [-1.37, 3.043, -13.244], [-0.17, 0.408, -13.114], [-8.129, -0.07, -13.121], [-5.644, 5.474, -11.723], [-5.802, -1.061, -11.455], [-9.673, 5.571, -11.482], [-3.881, 2.25, -11.454], [-1.953, 5.583, -11.466], [-3.786, 9.046, -11.305], [-7.796, 2.09, -11.319], [-9.654, -1.087, -11.211], [-7.564, 6.587, -10.826], [-3.91, 6.728, -10.687], [-5.858, 3.353, -10.685], [-3.881, 0.046, -10.58], [-9.662, 3.353, -10.599], [-2.013, 3.394, -10.529], [-9.544, -3.293, -10.441], [-7.69, -0.074, -10.439], [-7.644, 6.639, -8.384], [-3.849, 6.69, -8.31], [-5.793, 3.324, -8.308], [-3.834, 0.014, -8.231], [-9.615, 3.323, -8.243], [-1.944, 3.35, -8.199], [-11.501, 6.662, -8.131], [-7.673, -0.027, -8.13], [-3.884, 4.466, -7.485], [-5.769, 7.77, -7.488], [-7.688, 4.449, -7.487], [-5.75, 1.13, -7.452], [-1.926, 7.748, -7.454], [-1.916, 1.122, -7.448], [-7.614, -2.263, -7.45], [-9.618, 1.109, -7.449], [-7.693, -2.221, -5.104], [-9.616, 1.11, -5.104], [-5.77, 7.773, -5.104], [-5.77, 1.11, -5.104], [-7.693, 4.442, -5.104], [-1.923, 7.773, -5.104], [-1.923, 1.11, -5.104], [-3.846, 4.442, -5.104], [-5.77, -1.11, -4.318], [-7.693, 2.221, -4.318], [-3.846, 8.883, -4.318], [-3.846, 2.221, -4.318], [-5.77, 5.552, -4.318], [-9.616, 5.552, -4.318], [-9.616, -1.11, -4.318], [-1.923, 5.552, -4.318], [-5.77, -1.11, -1.963], [-7.693, 2.221, -1.963], [-3.846, 8.883, -1.963], [-3.846, 2.221, -1.963], [-5.77, 5.552, -1.963], [-9.616, 5.552, -1.963], [-9.616, -1.11, -1.963], [-1.923, 5.552, -1.963], [-3.846, 0.0, -1.178], [-5.77, 3.331, -1.178], [-1.923, 9.993, -1.178], [-1.923, 3.331, -1.178], [-3.846, 6.662, -1.178], [-7.693, 6.662, -1.178], [-7.693, 0.0, -1.178], [-9.616, 3.331, -1.178], [-3.846, 0.0, 1.178], [-5.77, 3.331, 1.178], [-1.923, 9.993, 1.178], [-1.923, 3.331, 1.178], [-3.846, 6.662, 1.178], [-7.693, 6.662, 1.178], [-7.693, 0.0, 1.178], [-9.616, 3.331, 1.178], [-1.923, 1.11, 1.963], [-3.846, 4.442, 1.963], [-7.693, -2.221, 1.963], [-9.616, 1.11, 1.963], [-1.923, 7.773, 1.963], [-5.77, 7.773, 1.963], [-5.77, 1.11, 1.963], [-7.693, 4.442, 1.963], [-1.923, 1.11, 4.318], [-3.846, 4.442, 4.318], [-7.693, -2.221, 4.318], [-9.616, 1.11, 4.318], [-1.923, 7.773, 4.318], [-5.77, 7.773, 4.318], [-5.77, 1.11, 4.318], [-7.693, 4.442, 4.318], [-9.616, -1.11, 5.104], [-1.923, 5.552, 5.104], [-5.77, -1.11, 5.104], [-7.693, 2.221, 5.104], [-9.616, 5.552, 5.104], [-3.846, 8.883, 5.104], [-3.846, 2.221, 5.104], [-5.77, 5.552, 5.104], [-3.855, 2.206, 7.448], [-5.769, -1.11, 7.449], [-9.635, -1.131, 7.451], [-7.772, 2.262, 7.449], [-5.768, 5.574, 7.453], [-1.923, 5.552, 7.487], [-9.619, 5.542, 7.487], [-3.81, 8.858, 7.484], [-5.808, 3.329, 8.128], [-7.713, 0.027, 8.128], [-3.827, -0.022, 8.197], [-1.936, 3.314, 8.228], [-7.692, 6.669, 8.242], [-3.844, 6.633, 8.306], [-11.513, 6.667, 8.306], [-9.664, 3.353, 8.383], [-5.843, 3.296, 10.438], [-7.698, 0.081, 10.437], [-3.756, -0.064, 10.526], [-1.889, 3.284, 10.577], [-7.649, 6.64, 10.598], [-3.785, 6.598, 10.684], [-11.446, 6.644, 10.685], [-9.754, 3.411, 10.824], [-5.732, 1.088, 11.209], [-3.909, 4.277, 11.302], [-7.588, -2.082, 11.317], [-1.89, 1.079, 11.453], [-5.742, 7.742, 11.468], [-9.589, 1.062, 11.454], [-7.639, 4.421, 11.482], [-2.06, 7.855, 11.719], [-5.593, 2.924, 13.109], [-7.251, 0.075, 13.119], [-4.393, 0.29, 13.24], [-4.103, 5.738, 13.362], [-8.974, -2.616, 13.375], [-2.781, 3.044, 13.331], [-7.921, 7.571, 13.37], [-9.584, 4.996, 13.41], [-1.384, 5.813, 13.385], [-8.356, 2.659, 13.651], [-6.894, 5.197, 13.717], [-9.836, 0.083, 13.7], [-5.269, 7.954, 13.845], [-1.864, 0.499, 13.823], [-2.64, 8.156, 14.028], [-6.49, 1.544, 15.369], [-4.99, 4.205, 15.505], [-8.084, -1.087, 15.546], [-7.719, 3.982, 15.871], [-9.21, 1.393, 15.84], [-3.918, 1.818, 15.623], [-5.475, -0.842, 15.654], [-6.257, 6.619, 15.901], [-1.174, 2.08, 15.829], [-2.371, 4.494, 15.677], [-8.942, 6.481, 15.725], [-3.622, 6.808, 15.883], [-11.567, 6.359, 15.86], [-10.476, 3.825, 15.791], [-2.738, -0.671, 15.947], [-7.484, 0.401, 17.956], [-9.023, -2.277, 18.049], [-5.974, 3.027, 17.976], [-2.906, 8.288, 18.118], [-4.487, 5.608, 18.1], [-1.83, 5.887, 17.938], [-3.324, 3.238, 17.86], [-9.897, 5.281, 17.969], [-4.84, 0.607, 17.884], [-6.4, -2.033, 17.917], [-5.649, 8.111, 18.203], [-7.241, 5.479, 18.243], [-2.14, 0.81, 18.148], [-8.748, 2.846, 18.21], [-10.245, 0.176, 18.158], [-5.564, -0.74, 20.223], [-9.074, 6.559, 20.281], [-3.972, 1.893, 20.185], [-10.585, 3.86, 20.273], [-2.466, 4.522, 20.22], [-9.383, 1.485, 20.494], [-1.314, 2.091, 20.464], [-7.888, 4.137, 20.572], [-2.885, -0.583, 20.513], [-6.371, 6.772, 20.544], [-3.732, 6.97, 20.471], [-5.242, 4.344, 20.453], [-2.19, 9.648, 20.377], [-6.728, 1.762, 20.326], [-8.307, -0.919, 20.308]]}, "structure_relaxed_in_r2scan": {"lattice_angstrom": [[-1.923, 9.993, 0.0], [-9.616, -3.331, 0.0], [-3.626, -5.893, 38.442]], "species": ["Ti", "Ti", "Pd", "Pd", "Ti", "Ti", "Ti", "Ti", "Ti", "Ti", "Ti", "Ti", "Pd", "Pd", "Pd", "Si", "Pd", "Pd", "Pd", "Pd", "Pd", "Ti", "Ti", "Ti", "Ti", "Ti", "Ti", "Ti", "Ti", "Ti", "Pd", "Si", "Si", "Si", "Si", "Si", "Si", "Si", "Si", "Si", "Si", "Si", "Si", "Si", "Si", "Si", "Si", "Si", "Si", "Si", "Si", "Si", "Si", "Si", "Si", "Si", "Si", "Si", "Si", "Si", "Si", "Si", "Si", "Si", "Si", "Si", "Si", "Si", "Si", "Si", "Si", "Si", "Si", "Si", "Si", "Si", "Si", "Si", "Si", "Si", "Si", "Si", "Si", "Si", "Si", "Si", "Si", "Si", "Si", "Si", "Si", "Si", "Si", "Si", "Si", "Si", "Si", "Si", "Si", "Si", "Si", "Si", "Si", "Si", "Si", "Si", "Si", "Si", "Si", "Si", "Si", "Si", "Si", "Si", "Si", "Si", "Si", "Si", "Si", "Si", "Si", "Si", "Si", "Si", "Si", "Si", "Si", "Si", "Si", "Si", "Si", "Si", "Si", "Si", "Si", "Si", "Si", "Si", "Si", "Si", "Si", "Si", "Si", "Si", "Si", "Si", "Si", "Si", "Si", "Si", "Si", "Si", "Si", "Si", "Si", "Si", "Si", "Pd", "Ti", "Ti", "Ti", "Ti", "Ti", "Ti", "Ti", "Ti", "Ti", "Pd", "Pd", "Pd", "Pd", "Pd", "Si", "Pd", "Pd", "Pd", "Ti", "Ti", "Ti", "Ti", "Ti", "Ti", "Ti", "Ti", "Pd", "Pd", "Ti", "Ti", "Ti", "Ti", "Ti", "Ti", "Ti", "Pd", "Pd", "Pd", "Pd", "Pd", "Ti", "Ti", "Ti", "Ti", "Ti", "Ti", "Ti", "Ti", "Ti", "Ti", "Pd", "Pd", "Pd", "Pd", "Pd", "Ti", "Ti", "Ti", "Ti", "Ti"], "cartesian_positions_angstrom": [[-2.979, 3.982, -15.966], [-6.848, 6.169, -15.798], [-4.077, 6.47, -15.83], [-5.688, 3.665, -15.836], [-3.415, -1.19, -15.68], [-8.349, 3.54, -15.741], [-4.563, 1.25, -15.842], [-1.42, 6.681, -15.932], [-1.82, 1.474, -15.627], [-9.856, 0.837, -15.665], [-9.59, 5.995, -15.865], [-6.172, -1.397, -15.829], [-2.73, 9.069, -15.481], [-7.245, 1.139, -15.562], [-8.9, -1.544, -15.369], [-5.055, 5.163, -13.967], [-3.858, 2.802, -13.832], [-2.342, 5.362, -13.854], [-10.404, 4.804, -13.717], [-5.561, -0.1, -13.702], [-8.978, 7.348, -13.626], [-7.717, 5.015, -13.418], [-6.325, 7.484, -13.39], [-3.005, 0.288, -13.328], [-9.375, 2.428, -13.39], [-3.59, 7.526, -13.333], [-6.363, 2.643, -13.362], [-1.341, 3.03, -13.274], [-0.21, 0.388, -13.109], [-8.139, -0.038, -13.119], [-5.638, 5.474, -11.668], [-5.83, -1.064, -11.47], [-9.687, 5.603, -11.496], [-3.898, 2.255, -11.468], [-1.956, 5.606, -11.48], [-3.802, 9.047, -11.3], [-7.804, 2.1, -11.322], [-9.682, -1.074, -11.219], [-7.586, 6.598, -10.843], [-3.892, 6.712, -10.656], [-5.842, 3.344, -10.659], [-3.91, 0.05, -10.582], [-9.67, 3.38, -10.602], [-2.047, 3.419, -10.535], [-9.546, -3.287, -10.437], [-7.696, -0.082, -10.44], [-7.652, 6.644, -8.4], [-3.841, 6.695, -8.295], [-5.794, 3.316, -8.296], [-3.84, 0.009, -8.23], [-9.612, 3.333, -8.242], [-1.948, 3.356, -8.2], [-11.511, 6.67, -8.127], [-7.685, -0.022, -8.13], [-3.887, 4.468, -7.483], [-5.774, 7.766, -7.488], [-7.685, 4.456, -7.487], [-5.753, 1.126, -7.45], [-1.922, 7.754, -7.452], [-1.926, 1.126, -7.45], [-7.616, -2.26, -7.454], [-9.624, 1.118, -7.451], [-7.693, -2.221, -5.104], [-9.616, 1.11, -5.104], [-5.77, 7.773, -5.104], [-5.77, 1.11, -5.104], [-7.693, 4.442, -5.104], [-1.923, 7.773, -5.104], [-1.923, 1.11, -5.104], [-3.846, 4.442, -5.104], [-5.77, -1.11, -4.318], [-7.693, 2.221, -4.318], [-3.846, 8.883, -4.318], [-3.846, 2.221, -4.318], [-5.77, 5.552, -4.318], [-9.616, 5.552, -4.318], [-9.616, -1.11, -4.318], [-1.923, 5.552, -4.318], [-5.77, -1.11, -1.963], [-7.693, 2.221, -1.963], [-3.846, 8.883, -1.963], [-3.846, 2.221, -1.963], [-5.77, 5.552, -1.963], [-9.616, 5.552, -1.963], [-9.616, -1.11, -1.963], [-1.923, 5.552, -1.963], [-3.846, 0.0, -1.178], [-5.77, 3.331, -1.178], [-1.923, 9.993, -1.178], [-1.923, 3.331, -1.178], [-3.846, 6.662, -1.178], [-7.693, 6.662, -1.178], [-7.693, 0.0, -1.178], [-9.616, 3.331, -1.178], [-3.846, 0.0, 1.178], [-5.77, 3.331, 1.178], [-1.923, 9.993, 1.178], [-1.923, 3.331, 1.178], [-3.846, 6.662, 1.178], [-7.693, 6.662, 1.178], [-7.693, 0.0, 1.178], [-9.616, 3.331, 1.178], [-1.923, 1.11, 1.963], [-3.846, 4.442, 1.963], [-7.693, -2.221, 1.963], [-9.616, 1.11, 1.963], [-1.923, 7.773, 1.963], [-5.77, 7.773, 1.963], [-5.77, 1.11, 1.963], [-7.693, 4.442, 1.963], [-1.923, 1.11, 4.318], [-3.846, 4.442, 4.318], [-7.693, -2.221, 4.318], [-9.616, 1.11, 4.318], [-1.923, 7.773, 4.318], [-5.77, 7.773, 4.318], [-5.77, 1.11, 4.318], [-7.693, 4.442, 4.318], [-9.616, -1.11, 5.104], [-1.923, 5.552, 5.104], [-5.77, -1.11, 5.104], [-7.693, 2.221, 5.104], [-9.616, 5.552, 5.104], [-3.846, 8.883, 5.104], [-3.846, 2.221, 5.104], [-5.77, 5.552, 5.104], [-3.841, 2.203, 7.449], [-5.76, -1.119, 7.45], [-9.63, -1.128, 7.45], [-7.768, 2.26, 7.454], [-5.768, 5.569, 7.451], [-1.917, 5.557, 7.488], [-9.619, 5.534, 7.487], [-3.803, 8.856, 7.482], [-5.795, 3.321, 8.126], [-7.699, 0.021, 8.13], [-3.819, -0.026, 8.197], [-1.926, 3.32, 8.228], [-7.693, 6.659, 8.241], [-3.849, 6.628, 8.294], [-11.51, 6.675, 8.294], [-9.656, 3.348, 8.401], [-5.833, 3.286, 10.435], [-7.683, 0.082, 10.44], [-3.716, -0.089, 10.532], [-1.853, 3.28, 10.579], [-7.631, 6.611, 10.6], [-3.794, 6.611, 10.656], [-11.459, 6.648, 10.657], [-9.717, 3.395, 10.844], [-5.697, 1.073, 11.216], [-3.883, 4.275, 11.298], [-7.573, -2.101, 11.32], [-1.865, 1.074, 11.463], [-5.73, 7.718, 11.476], [-9.55, 1.062, 11.469], [-7.613, 4.389, 11.495], [-2.047, 7.848, 11.669], [-5.543, 2.938, 13.107], [-7.232, 0.032, 13.117], [-4.411, 0.294, 13.265], [-4.086, 5.791, 13.334], [-9.003, -2.644, 13.364], [-2.749, 3.037, 13.323], [-7.917, 7.56, 13.384], [-9.578, 4.975, 13.419], [-1.353, 5.835, 13.391], [-8.313, 2.642, 13.623], [-6.884, 5.184, 13.714], [-9.806, 0.092, 13.7], [-5.328, 7.957, 13.849], [-1.892, 0.518, 13.825], [-2.618, 8.156, 13.97], [-6.46, 1.532, 15.362], [-4.938, 4.242, 15.48], [-8.113, -1.145, 15.564], [-7.688, 3.985, 15.858], [-9.184, 1.385, 15.824], [-3.922, 1.841, 15.623], [-5.498, -0.85, 15.662], [-6.24, 6.631, 15.926], [-1.177, 2.065, 15.835], [-2.326, 4.504, 15.678], [-8.926, 6.444, 15.739], [-3.584, 6.837, 15.827], [-11.585, 6.319, 15.831], [-10.43, 3.812, 15.796], [-2.755, -0.666, 15.96], [-7.468, 0.394, 17.981], [-9.026, -2.302, 18.059], [-5.965, 3.022, 18.001], [-2.91, 8.297, 18.14], [-4.474, 5.628, 18.109], [-1.815, 5.894, 17.928], [-3.318, 3.255, 17.843], [-9.894, 5.267, 17.968], [-4.836, 0.606, 17.875], [-6.41, -2.052, 17.92], [-5.653, 8.116, 18.221], [-7.231, 5.465, 18.264], [-2.144, 0.82, 18.154], [-8.737, 2.841, 18.217], [-10.229, 0.186, 18.148], [-5.607, -0.713, 20.215], [-9.118, 6.583, 20.284], [-4.03, 1.939, 20.173], [-10.65, 3.886, 20.288], [-2.526, 4.564, 20.221], [-9.447, 1.51, 20.51], [-1.366, 2.138, 20.469], [-7.946, 4.148, 20.598], [-2.928, -0.535, 20.522], [-6.426, 6.797, 20.567], [-3.796, 7.011, 20.454], [-5.301, 4.381, 20.433], [-2.238, 9.706, 20.378], [-6.789, 1.775, 20.327], [-8.352, -0.892, 20.295]]}}, {"contact_face": "(103)", "contact_strains_percent": [-0.8, -2.1], "area_angstrom2": 102.5, "formula": "Pd32Si128Ti58", "electron_barrier_eV": 0.43, "hole_barrier_eV": 0.69, "interface_energy_J_per_m2": 0.14, "k_mesh": [4, 4, 1], "largest_force_eV_per_angstrom": 0.093, "relaxation_settled": true, "thickest_mixed_layer_angstrom": 2.7, "contact_atoms": 90, "contact_atoms_over_3.6_angstrom_from_the_semiconductors": 52, "structure_from_the_learned_potential": {"lattice_angstrom": [[-1.923, 9.993, 0.0], [-9.616, -3.331, 0.0], [0.826, 2.564, 38.375]], "species": ["Ti", "Ti", "Ti", "Ti", "Ti", "Ti", "Ti", "Ti", "Ti", "Ti", "Pd", "Pd", "Pd", "Pd", "Pd", "Si", "Pd", "Pd", "Ti", "Pd", "Pd", "Pd", "Ti", "Ti", "Ti", "Ti", "Ti", "Ti", "Ti", "Ti", "Si", "Si", "Si", "Si", "Si", "Si", "Si", "Si", "Pd", "Si", "Si", "Si", "Si", "Si", "Si", "Si", "Si", "Si", "Si", "Si", "Si", "Si", "Si", "Si", "Si", "Si", "Si", "Si", "Si", "Si", "Si", "Si", "Si", "Si", "Si", "Si", "Si", "Si", "Si", "Si", "Si", "Si", "Si", "Si", "Si", "Si", "Si", "Si", "Si", "Si", "Si", "Si", "Si", "Si", "Si", "Si", "Si", "Si", "Si", "Si", "Si", "Si", "Si", "Si", "Si", "Si", "Si", "Si", "Si", "Si", "Si", "Si", "Si", "Si", "Si", "Si", "Si", "Si", "Si", "Si", "Si", "Si", "Si", "Si", "Si", "Si", "Si", "Si", "Si", "Si", "Si", "Si", "Si", "Si", "Si", "Si", "Si", "Si", "Si", "Si", "Si", "Si", "Si", "Si", "Si", "Si", "Si", "Si", "Si", "Si", "Si", "Si", "Si", "Si", "Si", "Si", "Si", "Si", "Si", "Si", "Si", "Si", "Si", "Si", "Si", "Si", "Si", "Pd", "Ti", "Ti", "Ti", "Ti", "Ti", "Ti", "Ti", "Ti", "Ti", "Pd", "Pd", "Pd", "Pd", "Pd", "Si", "Pd", "Pd", "Pd", "Pd", "Pd", "Ti", "Ti", "Ti", "Ti", "Ti", "Ti", "Ti", "Ti", "Ti", "Ti", "Ti", "Ti", "Ti", "Ti", "Ti", "Pd", "Pd", "Pd", "Pd", "Pd", "Ti", "Ti", "Ti", "Ti", "Ti", "Ti", "Ti", "Ti", "Ti", "Ti", "Pd", "Pd", "Pd", "Pd", "Pd", "Ti", "Ti", "Ti", "Ti", "Ti"], "cartesian_positions_angstrom": [[-8.269, 0.462, -15.725], [-6.727, 3.089, -15.739], [-9.819, -2.267, -15.704], [-5.529, 0.61, -15.888], [-7.033, -2.017, -15.872], [-10.58, 5.239, -15.804], [-3.964, 3.265, -15.836], [-3.681, 8.365, -15.542], [-5.233, 5.718, -15.554], [-2.502, 5.888, -15.76], [-7.856, 5.488, -15.672], [-9.473, 2.861, -15.769], [-2.836, 0.75, -15.553], [-1.218, 3.527, -15.52], [-6.28, 8.135, -15.39], [-7.194, 1.601, -13.711], [-9.637, 6.457, -13.786], [-4.626, 1.86, -13.73], [-8.663, -1.104, -13.546], [-3.087, 4.526, -13.628], [-1.587, 7.071, -13.654], [-6.181, -0.634, -13.626], [-1.894, 2.14, -13.369], [-8.542, 3.921, -13.428], [-5.842, 4.097, -13.283], [-2.578, 9.667, -13.26], [-4.242, 6.918, -13.106], [-7.076, 6.724, -13.164], [-3.508, -0.519, -13.127], [-9.806, 1.297, -12.966], [-2.121, 5.658, -11.53], [-7.678, 2.397, -11.455], [-9.636, 5.712, -11.495], [-3.963, 2.16, -11.438], [-9.811, -1.13, -11.347], [-5.713, -1.135, -11.332], [-5.776, 5.632, -11.213], [-3.89, 8.864, -11.179], [-7.747, 0.061, -11.056], [-9.72, 3.435, -10.781], [-2.086, 3.398, -10.677], [-5.764, 3.368, -10.52], [-0.019, 0.018, -10.5], [-7.734, 6.691, -10.468], [-3.884, 0.015, -10.44], [-3.875, 6.684, -10.387], [-7.673, 0.001, -8.588], [-9.588, 3.31, -8.352], [-1.904, 3.335, -8.29], [-5.763, 3.321, -8.183], [-11.511, 6.655, -8.172], [-7.712, 6.676, -8.152], [-3.86, 0.014, -8.131], [-3.815, 6.648, -8.089], [-9.545, 1.078, -7.549], [-5.848, 1.074, -7.476], [-7.693, -2.124, -7.48], [-7.704, 4.431, -7.465], [-1.909, 1.122, -7.457], [-1.859, 7.756, -7.449], [-3.82, 4.405, -7.436], [-5.766, 7.771, -7.427], [-7.693, -2.221, -5.104], [-9.616, 1.11, -5.104], [-5.77, 7.773, -5.104], [-5.77, 1.11, -5.104], [-7.693, 4.442, -5.104], [-1.923, 7.773, -5.104], [-1.923, 1.11, -5.104], [-3.846, 4.442, -5.104], [-5.77, -1.11, -4.318], [-7.693, 2.221, -4.318], [-3.846, 8.883, -4.318], [-3.846, 2.221, -4.318], [-5.77, 5.552, -4.318], [-9.616, 5.552, -4.318], [-9.616, -1.11, -4.318], [-1.923, 5.552, -4.318], [-5.77, -1.11, -1.963], [-7.693, 2.221, -1.963], [-3.846, 8.883, -1.963], [-3.846, 2.221, -1.963], [-5.77, 5.552, -1.963], [-9.616, 5.552, -1.963], [-9.616, -1.11, -1.963], [-1.923, 5.552, -1.963], [-3.846, 0.0, -1.178], [-5.77, 3.331, -1.178], [-1.923, 9.993, -1.178], [-1.923, 3.331, -1.178], [-3.846, 6.662, -1.178], [-7.693, 6.662, -1.178], [-7.693, 0.0, -1.178], [-9.616, 3.331, -1.178], [-3.846, 0.0, 1.178], [-5.77, 3.331, 1.178], [-1.923, 9.993, 1.178], [-1.923, 3.331, 1.178], [-3.846, 6.662, 1.178], [-7.693, 6.662, 1.178], [-7.693, 0.0, 1.178], [-9.616, 3.331, 1.178], [-1.923, 1.11, 1.963], [-3.846, 4.442, 1.963], [-7.693, -2.221, 1.963], [-9.616, 1.11, 1.963], [-1.923, 7.773, 1.963], [-5.77, 7.773, 1.963], [-5.77, 1.11, 1.963], [-7.693, 4.442, 1.963], [-1.923, 1.11, 4.318], [-3.846, 4.442, 4.318], [-7.693, -2.221, 4.318], [-9.616, 1.11, 4.318], [-1.923, 7.773, 4.318], [-5.77, 7.773, 4.318], [-5.77, 1.11, 4.318], [-7.693, 4.442, 4.318], [-9.616, -1.11, 5.104], [-1.923, 5.552, 5.104], [-5.77, -1.11, 5.104], [-7.693, 2.221, 5.104], [-9.616, 5.552, 5.104], [-3.846, 8.883, 5.104], [-3.846, 2.221, 5.104], [-5.77, 5.552, 5.104], [-3.851, 2.224, 7.45], [-5.841, 5.59, 7.444], [-1.934, 5.546, 7.449], [-7.715, 2.196, 7.452], [-3.841, 8.908, 7.451], [-5.778, -1.125, 7.493], [-9.584, -1.135, 7.477], [-9.613, 5.557, 7.493], [-5.797, 3.358, 8.131], [-3.887, 6.666, 8.132], [-1.907, 3.316, 8.19], [-3.847, 0.006, 8.236], [-9.627, 3.317, 8.232], [-7.677, -0.0, 8.307], [-11.536, 6.639, 8.308], [-7.725, 6.674, 8.391], [-5.778, 3.388, 10.442], [-3.898, 6.636, 10.444], [-1.852, 3.282, 10.516], [-3.795, -0.02, 10.589], [-9.578, 3.279, 10.584], [-7.64, -0.056, 10.683], [-11.47, 6.636, 10.684], [-7.734, 6.679, 10.838], [-3.827, 4.426, 11.202], [-5.685, 1.216, 11.292], [-1.97, 7.633, 11.294], [-1.904, 1.103, 11.461], [-9.609, 1.082, 11.462], [-5.675, 7.769, 11.505], [-7.658, 4.35, 11.5], [-7.72, -2.209, 11.684], [-9.068, 5.792, 13.394], [-2.492, 3.649, 13.216], [-5.331, 3.389, 13.155], [-3.669, 6.251, 13.155], [-4.107, 0.906, 13.332], [-5.712, -1.702, 13.381], [-10.527, 3.089, 13.342], [-7.024, 0.654, 13.388], [-2.147, 9.062, 13.396], [-6.357, 5.917, 13.672], [-7.914, 3.268, 13.72], [-4.857, 8.556, 13.723], [-9.54, 0.525, 13.82], [-1.397, 1.299, 13.82], [-8.466, -1.791, 13.901], [-3.239, 2.318, 15.593], [-1.698, 4.938, 15.628], [-9.692, 4.288, 15.71], [-8.099, 6.91, 15.788], [-4.737, -0.399, 15.678], [-4.29, 4.702, 15.545], [-7.004, 4.499, 15.788], [-5.85, 2.015, 15.623], [-5.462, 7.162, 15.807], [-2.731, 7.374, 15.631], [-8.597, 1.831, 15.89], [-2.046, -0.158, 15.917], [-0.506, 2.482, 15.99], [-7.361, -0.632, 15.831], [-10.826, 6.671, 15.838], [-10.346, 2.793, 18.04], [-8.793, 5.5, 18.062], [-2.242, 3.487, 18.049], [-5.301, -1.784, 18.063], [-3.758, 0.879, 18.031], [-6.392, 0.651, 17.932], [-4.88, 3.297, 17.817], [-7.948, -2.079, 18.008], [-3.362, 5.904, 17.828], [-1.822, 8.52, 17.948], [-4.494, 8.351, 18.179], [-1.015, 0.99, 18.274], [-6.038, 5.716, 18.118], [-9.093, 0.359, 18.248], [-7.578, 3.061, 18.125], [-2.67, 7.289, 20.238], [-10.726, 6.586, 20.298], [-4.19, 4.659, 20.176], [-7.252, -0.701, 20.262], [-5.731, 2.018, 20.169], [-8.392, 1.756, 20.482], [-6.886, 4.433, 20.446], [-9.971, -0.982, 20.557], [-5.326, 7.128, 20.492], [-1.877, -0.267, 20.599], [-4.496, -0.451, 20.399], [-2.988, 2.152, 20.422], [-7.967, 6.834, 20.368], [-1.433, 4.796, 20.419], [-9.542, 4.118, 20.366]]}, "structure_relaxed_in_r2scan": {"lattice_angstrom": [[-1.923, 9.993, 0.0], [-9.616, -3.331, 0.0], [0.873, 2.544, 38.376]], "species": ["Ti", "Ti", "Ti", "Ti", "Ti", "Ti", "Ti", "Ti", "Ti", "Ti", "Pd", "Pd", "Pd", "Pd", "Pd", "Si", "Pd", "Pd", "Ti", "Pd", "Pd", "Pd", "Ti", "Ti", "Ti", "Ti", "Ti", "Ti", "Ti", "Ti", "Si", "Si", "Si", "Si", "Si", "Si", "Si", "Si", "Pd", "Si", "Si", "Si", "Si", "Si", "Si", "Si", "Si", "Si", "Si", "Si", "Si", "Si", "Si", "Si", "Si", "Si", "Si", "Si", "Si", "Si", "Si", "Si", "Si", "Si", "Si", "Si", "Si", "Si", "Si", "Si", "Si", "Si", "Si", "Si", "Si", "Si", "Si", "Si", "Si", "Si", "Si", "Si", "Si", "Si", "Si", "Si", "Si", "Si", "Si", "Si", "Si", "Si", "Si", "Si", "Si", "Si", "Si", "Si", "Si", "Si", "Si", "Si", "Si", "Si", "Si", "Si", "Si", "Si", "Si", "Si", "Si", "Si", "Si", "Si", "Si", "Si", "Si", "Si", "Si", "Si", "Si", "Si", "Si", "Si", "Si", "Si", "Si", "Si", "Si", "Si", "Si", "Si", "Si", "Si", "Si", "Si", "Si", "Si", "Si", "Si", "Si", "Si", "Si", "Si", "Si", "Si", "Si", "Si", "Si", "Si", "Si", "Si", "Si", "Si", "Si", "Si", "Si", "Pd", "Ti", "Ti", "Ti", "Ti", "Ti", "Ti", "Ti", "Ti", "Ti", "Pd", "Pd", "Pd", "Pd", "Pd", "Si", "Pd", "Pd", "Pd", "Pd", "Pd", "Ti", "Ti", "Ti", "Ti", "Ti", "Ti", "Ti", "Ti", "Ti", "Ti", "Ti", "Ti", "Ti", "Ti", "Ti", "Pd", "Pd", "Pd", "Pd", "Pd", "Ti", "Ti", "Ti", "Ti", "Ti", "Ti", "Ti", "Ti", "Ti", "Ti", "Pd", "Pd", "Pd", "Pd", "Pd", "Ti", "Ti", "Ti", "Ti", "Ti"], "cartesian_positions_angstrom": [[-8.272, 0.452, -15.716], [-6.727, 3.057, -15.738], [-9.802, -2.267, -15.723], [-5.552, 0.583, -15.852], [-7.029, -2.03, -15.856], [-10.569, 5.25, -15.815], [-3.982, 3.273, -15.804], [-3.676, 8.386, -15.561], [-5.223, 5.713, -15.565], [-2.497, 5.914, -15.748], [-7.841, 5.48, -15.69], [-9.49, 2.868, -15.797], [-2.848, 0.794, -15.65], [-1.262, 3.515, -15.584], [-6.266, 8.129, -15.411], [-7.171, 1.571, -13.68], [-9.653, 6.399, -13.766], [-4.607, 1.859, -13.73], [-8.634, -1.134, -13.525], [-3.048, 4.587, -13.617], [-1.603, 7.092, -13.634], [-6.179, -0.673, -13.599], [-1.894, 2.166, -13.374], [-8.516, 3.877, -13.446], [-5.857, 4.076, -13.274], [-2.606, 9.712, -13.273], [-4.273, 6.942, -13.118], [-7.069, 6.708, -13.201], [-3.487, -0.508, -13.176], [-9.761, 1.306, -12.983], [-2.132, 5.64, -11.53], [-7.649, 2.431, -11.452], [-9.652, 5.7, -11.482], [-3.982, 2.17, -11.438], [-9.83, -1.158, -11.339], [-5.764, -1.127, -11.299], [-5.787, 5.658, -11.228], [-3.918, 8.88, -11.2], [-7.793, 0.087, -11.03], [-9.716, 3.424, -10.804], [-2.103, 3.382, -10.672], [-5.751, 3.394, -10.493], [-0.029, 0.002, -10.48], [-7.751, 6.683, -10.468], [-3.913, 0.022, -10.449], [-3.863, 6.691, -10.386], [-7.678, -0.002, -8.577], [-9.599, 3.3, -8.363], [-1.906, 3.335, -8.286], [-5.765, 3.326, -8.167], [-11.518, 6.65, -8.158], [-7.716, 6.672, -8.144], [-3.866, 0.017, -8.13], [-3.826, 6.653, -8.089], [-9.548, 1.077, -7.546], [-5.855, 1.074, -7.476], [-7.697, -2.126, -7.478], [-7.715, 4.427, -7.465], [-1.913, 1.122, -7.454], [-1.862, 7.751, -7.448], [-3.821, 4.409, -7.434], [-5.774, 7.774, -7.427], [-7.693, -2.221, -5.104], [-9.616, 1.11, -5.104], [-5.77, 7.773, -5.104], [-5.77, 1.11, -5.104], [-7.693, 4.442, -5.104], [-1.923, 7.773, -5.104], [-1.923, 1.11, -5.104], [-3.846, 4.442, -5.104], [-5.77, -1.11, -4.318], [-7.693, 2.221, -4.318], [-3.846, 8.883, -4.318], [-3.846, 2.221, -4.318], [-5.77, 5.552, -4.318], [-9.616, 5.552, -4.318], [-9.616, -1.11, -4.318], [-1.923, 5.552, -4.318], [-5.77, -1.11, -1.963], [-7.693, 2.221, -1.963], [-3.846, 8.883, -1.963], [-3.846, 2.221, -1.963], [-5.77, 5.552, -1.963], [-9.616, 5.552, -1.963], [-9.616, -1.11, -1.963], [-1.923, 5.552, -1.963], [-3.846, 0.0, -1.178], [-5.77, 3.331, -1.178], [-1.923, 9.993, -1.178], [-1.923, 3.331, -1.178], [-3.846, 6.662, -1.178], [-7.693, 6.662, -1.178], [-7.693, 0.0, -1.178], [-9.616, 3.331, -1.178], [-3.846, 0.0, 1.178], [-5.77, 3.331, 1.178], [-1.923, 9.993, 1.178], [-1.923, 3.331, 1.178], [-3.846, 6.662, 1.178], [-7.693, 6.662, 1.178], [-7.693, 0.0, 1.178], [-9.616, 3.331, 1.178], [-1.923, 1.11, 1.963], [-3.846, 4.442, 1.963], [-7.693, -2.221, 1.963], [-9.616, 1.11, 1.963], [-1.923, 7.773, 1.963], [-5.77, 7.773, 1.963], [-5.77, 1.11, 1.963], [-7.693, 4.442, 1.963], [-1.923, 1.11, 4.318], [-3.846, 4.442, 4.318], [-7.693, -2.221, 4.318], [-9.616, 1.11, 4.318], [-1.923, 7.773, 4.318], [-5.77, 7.773, 4.318], [-5.77, 1.11, 4.318], [-7.693, 4.442, 4.318], [-9.616, -1.11, 5.104], [-1.923, 5.552, 5.104], [-5.77, -1.11, 5.104], [-7.693, 2.221, 5.104], [-9.616, 5.552, 5.104], [-3.846, 8.883, 5.104], [-3.846, 2.221, 5.104], [-5.77, 5.552, 5.104], [-3.845, 2.22, 7.451], [-5.844, 5.593, 7.444], [-1.925, 5.546, 7.451], [-7.714, 2.205, 7.448], [-3.846, 8.905, 7.448], [-5.779, -1.129, 7.494], [-9.583, -1.132, 7.478], [-9.609, 5.564, 7.495], [-5.788, 3.36, 8.125], [-3.882, 6.66, 8.126], [-1.905, 3.316, 8.196], [-3.85, 0.003, 8.236], [-9.624, 3.326, 8.236], [-7.675, 0.012, 8.294], [-11.544, 6.637, 8.295], [-7.722, 6.674, 8.412], [-5.756, 3.385, 10.433], [-3.889, 6.619, 10.435], [-1.806, 3.257, 10.532], [-3.796, -0.051, 10.594], [-9.55, 3.302, 10.594], [-7.653, -0.035, 10.656], [-11.493, 6.639, 10.658], [-7.724, 6.676, 10.859], [-3.787, 4.404, 11.219], [-5.676, 1.207, 11.284], [-1.96, 7.636, 11.288], [-1.901, 1.073, 11.464], [-9.578, 1.099, 11.465], [-5.668, 7.734, 11.513], [-7.614, 4.367, 11.508], [-7.74, -2.197, 11.651], [-9.117, 5.806, 13.376], [-2.517, 3.663, 13.261], [-5.314, 3.366, 13.152], [-3.65, 6.245, 13.157], [-4.127, 0.902, 13.34], [-5.746, -1.674, 13.372], [-10.538, 3.111, 13.344], [-7.042, 0.665, 13.372], [-2.174, 9.083, 13.38], [-6.345, 5.89, 13.628], [-7.913, 3.342, 13.722], [-4.925, 8.514, 13.727], [-9.566, 0.588, 13.815], [-1.46, 1.301, 13.818], [-8.519, -1.756, 13.84], [-3.248, 2.313, 15.683], [-1.7, 4.961, 15.705], [-9.705, 4.285, 15.745], [-8.115, 6.91, 15.742], [-4.732, -0.396, 15.732], [-4.302, 4.706, 15.567], [-7.012, 4.507, 15.793], [-5.871, 2.018, 15.638], [-5.479, 7.162, 15.808], [-2.754, 7.397, 15.646], [-8.598, 1.842, 15.867], [-2.052, -0.153, 15.894], [-0.507, 2.491, 15.95], [-7.382, -0.629, 15.807], [-10.841, 6.689, 15.814], [-10.37, 2.85, 18.052], [-8.795, 5.528, 18.063], [-2.285, 3.519, 18.07], [-5.32, -1.79, 18.072], [-3.81, 0.879, 18.055], [-6.453, 0.638, 17.945], [-4.927, 3.296, 17.858], [-7.991, -2.044, 18.038], [-3.386, 5.942, 17.874], [-1.838, 8.58, 17.96], [-4.511, 8.381, 18.165], [-1.061, 1.028, 18.226], [-6.046, 5.725, 18.113], [-9.145, 0.388, 18.197], [-7.61, 3.06, 18.111], [-2.601, 7.257, 20.274], [-10.668, 6.567, 20.3], [-4.11, 4.612, 20.24], [-7.181, -0.727, 20.27], [-5.673, 1.976, 20.196], [-8.329, 1.72, 20.45], [-6.804, 4.38, 20.406], [-9.883, -1.001, 20.5], [-5.257, 7.058, 20.474], [-1.816, -0.294, 20.567], [-4.433, -0.507, 20.389], [-2.919, 2.111, 20.406], [-7.905, 6.792, 20.356], [-1.36, 4.778, 20.389], [-9.475, 4.108, 20.352]]}}, {"contact_face": "(101)", "contact_strains_percent": [-3.2, -6.2], "area_angstrom2": 102.5, "formula": "Pd29Si119Ti55", "electron_barrier_eV": 0.32, "hole_barrier_eV": 0.8, "interface_energy_J_per_m2": -0.0, "rough_electron_barriers_at_the_semiconductors_upper_and_lower_faces_from_the_field_in_its_middle_eV": [0.37, 0.26], "depth_of_the_deepest_atom_whose_bonding_differs_from_the_bulks_angstrom": 4.0, "k_mesh": [4, 2, 1], "largest_force_eV_per_angstrom": 0.083, "relaxation_settled": true, "thickest_mixed_layer_angstrom": 3.9, "contact_atoms": 84, "contact_atoms_over_3.6_angstrom_from_the_semiconductors": 32, "structure_from_the_learned_potential": {"lattice_angstrom": [[0.0, 6.662, 0.0], [-15.386, 0.0, 0.0], [-4.196, 0.959, 34.973]], "species": ["Ti", "Ti", "Ti", "Ti", "Ti", "Ti", "Ti", "Pd", "Pd", "Pd", "Pd", "Pd", "Pd", "Pd", "Si", "Si", "Si", "Ti", "Si", "Ti", "Ti", "Ti", "Ti", "Ti", "Ti", "Si", "Si", "Si", "Ti", "Ti", "Si", "Si", "Si", "Ti", "Si", "Si", "Si", "Si", "Si", "Si", "Ti", "Ti", "Si", "Si", "Si", "Si", "Si", "Si", "Si", "Si", "Si", "Si", "Si", "Si", "Si", "Si", "Si", "Si", "Si", "Si", "Si", "Si", "Si", "Si", "Si", "Si", "Si", "Si", "Si", "Si", "Si", "Si", "Si", "Si", "Si", "Si", "Si", "Si", "Si", "Si", "Si", "Si", "Si", "Si", "Si", "Si", "Si", "Si", "Si", "Si", "Si", "Si", "Si", "Si", "Si", "Si", "Si", "Si", "Si", "Si", "Si", "Si", "Si", "Si", "Si", "Si", "Si", "Si", "Si", "Si", "Si", "Si", "Si", "Si", "Si", "Si", "Si", "Si", "Si", "Si", "Si", "Si", "Si", "Si", "Si", "Si", "Si", "Si", "Si", "Si", "Si", "Si", "Si", "Si", "Si", "Si", "Si", "Si", "Pd", "Pd", "Ti", "Pd", "Pd", "Pd", "Pd", "Si", "Si", "Si", "Pd", "Si", "Pd", "Si", "Si", "Si", "Ti", "Ti", "Ti", "Ti", "Ti", "Ti", "Ti", "Ti", "Ti", "Ti", "Ti", "Ti", "Ti", "Ti", "Pd", "Pd", "Pd", "Pd", "Pd", "Pd", "Pd", "Ti", "Ti", "Ti", "Ti", "Ti", "Ti", "Ti", "Ti", "Ti", "Ti", "Ti", "Ti", "Ti", "Ti", "Pd", "Pd", "Pd", "Pd", "Pd", "Pd", "Pd", "Ti", "Ti", "Ti", "Ti", "Ti", "Ti", "Ti"], "cartesian_positions_angstrom": [[-0.592, 4.986, -15.478], [-7.179, 5.986, -15.564], [-2.711, 2.904, -15.471], [-11.068, 2.004, -15.366], [-5.066, 1.323, -15.424], [-9.17, 4.024, -15.42], [-13.458, 0.534, -15.255], [-11.768, 4.613, -14.358], [-5.818, 3.744, -14.342], [-14.518, 3.097, -14.133], [-8.022, 2.027, -14.246], [-0.721, 0.757, -14.311], [-9.43, 6.28, -14.086], [-2.816, 5.179, -14.075], [-5.267, 6.056, -13.9], [-14.104, 5.443, -13.633], [-12.49, 2.373, -13.356], [-3.176, 0.872, -13.242], [-3.913, 3.194, -13.117], [-1.277, 3.146, -12.884], [-11.703, 0.054, -12.776], [-10.222, 3.255, -12.533], [-7.49, 4.374, -12.517], [-5.775, 1.384, -12.32], [-14.325, 0.963, -12.138], [-8.301, 1.634, -11.939], [-9.542, 5.614, -11.59], [-2.419, 5.344, -11.597], [-4.984, 5.16, -11.593], [-13.76, 4.215, -11.332], [-1.484, 1.111, -11.299], [-12.191, 2.148, -11.004], [-7.35, 6.431, -10.77], [-3.303, 2.984, -10.678], [-3.967, 0.561, -10.572], [-6.231, 3.193, -10.536], [-0.778, 3.762, -10.51], [-8.815, 3.464, -10.416], [-12.738, 6.498, -10.432], [-0.028, 6.118, -10.349], [-10.039, 1.056, -10.116], [-11.284, 4.404, -9.985], [-13.495, 3.386, -8.557], [-7.664, 6.618, -8.38], [-3.863, 0.061, -8.275], [-1.83, 3.36, -8.297], [-5.769, 3.317, -8.244], [-11.628, 6.639, -8.25], [-9.57, 3.309, -8.18], [-0.026, 6.655, -8.102], [-3.811, 4.471, -7.536], [-13.496, 1.201, -7.498], [-9.598, 1.046, -7.48], [-5.802, 1.108, -7.458], [-1.942, 1.148, -7.454], [-7.656, 4.451, -7.432], [-11.596, 4.402, -7.436], [-15.303, 4.444, -7.404], [-5.77, 1.11, -5.104], [-7.693, 4.442, -5.104], [-1.923, 1.11, -5.104], [-3.846, 4.442, -5.104], [-13.462, 1.11, -5.104], [0.0, 4.442, -5.104], [-9.616, 1.11, -5.104], [-11.539, 4.442, -5.104], [-3.846, 2.221, -4.318], [-5.77, 5.552, -4.318], [0.0, 2.221, -4.318], [-1.923, 5.552, -4.318], [-11.539, 2.221, -4.318], [-13.462, 5.552, -4.318], [-7.693, 2.221, -4.318], [-9.616, 5.552, -4.318], [-3.846, 2.221, -1.963], [-5.77, 5.552, -1.963], [0.0, 2.221, -1.963], [-1.923, 5.552, -1.963], [-11.539, 2.221, -1.963], [-13.462, 5.552, -1.963], [-7.693, 2.221, -1.963], [-9.616, 5.552, -1.963], [-1.923, 3.331, -1.178], [-3.846, 0.0, -1.178], [-13.462, 3.331, -1.178], [0.0, 6.662, -1.178], [-9.616, 3.331, -1.178], [-11.539, 6.662, -1.178], [-5.77, 3.331, -1.178], [-7.693, 6.662, -1.178], [-1.923, 3.331, 1.178], [-3.846, 6.662, 1.178], [-13.462, 3.331, 1.178], [0.0, 6.662, 1.178], [-9.616, 3.331, 1.178], [-11.539, 6.662, 1.178], [-5.77, 3.331, 1.178], [-7.693, 6.662, 1.178], [0.0, 4.442, 1.963], [-1.923, 1.11, 1.963], [-11.539, 4.442, 1.963], [-13.462, 1.11, 1.963], [-7.693, 4.442, 1.963], [-9.616, 1.11, 1.963], [-3.846, 4.442, 1.963], [-5.77, 1.11, 1.963], [0.0, 4.442, 4.318], [-1.923, 1.11, 4.318], [-11.539, 4.442, 4.318], [-13.462, 1.11, 4.318], [-7.693, 4.442, 4.318], [-9.616, 1.11, 4.318], [-3.846, 4.442, 4.318], [-5.77, 1.11, 4.318], [-13.462, 5.552, 5.104], [0.0, 2.221, 5.104], [-9.616, 5.552, 5.104], [-11.539, 2.221, 5.104], [-5.77, 5.552, 5.104], [-7.693, 2.221, 5.104], [-1.923, 5.552, 5.104], [-3.846, 2.221, 5.104], [-9.568, 5.547, 7.407], [-11.449, 2.232, 7.449], [-1.929, 5.603, 7.456], [-15.308, 2.256, 7.452], [-3.759, 2.115, 7.469], [-7.637, 2.19, 7.494], [-5.672, 5.522, 7.528], [-13.435, 5.564, 7.522], [-1.885, 3.37, 8.152], [-11.454, 0.018, 8.167], [-7.701, -0.016, 8.321], [-9.534, 3.373, 8.27], [-5.681, 3.192, 8.314], [-13.362, 3.275, 8.308], [-0.071, 0.091, 8.308], [-3.786, 6.595, 8.479], [-6.758, 4.813, 9.768], [-14.674, 4.846, 9.726], [-13.36, 0.588, 9.963], [-0.423, 2.174, 10.076], [-4.319, 1.707, 10.108], [-11.224, 2.804, 10.197], [-10.352, 0.09, 10.325], [-2.568, 3.53, 10.41], [-9.193, 4.364, 10.481], [-8.001, 0.013, 10.848], [-2.941, 5.881, 10.847], [-0.575, 6.606, 10.974], [-6.933, 2.157, 11.071], [-4.956, 3.88, 11.098], [-11.864, 5.078, 11.02], [-13.572, 3.08, 10.958], [-5.311, 6.513, 11.945], [-0.74, 3.939, 12.153], [-2.736, 1.711, 12.196], [-9.483, 2.501, 12.222], [-11.958, 0.882, 12.248], [-7.326, 4.552, 12.358], [-13.993, 5.599, 12.317], [-14.552, 1.55, 12.809], [-9.85, 5.367, 12.963], [-3.302, 4.318, 13.168], [-5.384, 2.38, 13.26], [-12.083, 3.466, 13.11], [-7.593, 0.524, 13.338], [-1.172, 6.257, 13.415], [-3.561, 0.142, 14.244], [-10.097, 1.077, 14.325], [-5.655, 4.893, 14.387], [-1.299, 2.096, 14.359], [-7.841, 2.952, 14.433], [-14.534, 3.935, 14.323], [-12.228, 5.824, 14.364], [-1.513, 4.529, 15.425], [-14.707, 6.454, 15.308], [-10.31, 3.575, 15.193], [-12.604, 1.686, 15.152], [-8.112, 5.44, 15.324], [-3.671, 2.605, 15.4], [-5.847, 0.683, 15.431], [-14.975, 2.263, 16.427], [-12.779, 4.139, 16.305], [-8.33, 1.259, 16.428], [-10.52, 6.052, 16.347], [-6.122, 3.173, 16.446], [-1.77, 0.386, 16.463], [-3.941, 5.153, 16.453], [-4.138, 0.955, 17.584], [-1.931, 2.882, 17.511], [-12.943, 6.592, 17.262], [-15.156, 4.742, 17.49], [-10.764, 1.855, 17.217], [-6.398, 5.634, 17.417], [-8.578, 3.752, 17.336], [-2.211, 5.341, 18.611], [-15.264, 0.498, 18.57], [-11.004, 4.315, 18.312], [-13.066, 2.366, 18.338], [-8.817, 6.218, 18.56], [-4.397, 3.372, 18.528], [-6.665, 1.409, 18.588]]}, "structure_relaxed_in_r2scan": {"lattice_angstrom": [[0.0, 6.662, 0.0], [-15.386, 0.0, 0.0], [-4.186, 0.811, 34.895]], "species": ["Ti", "Ti", "Ti", "Ti", "Ti", "Ti", "Ti", "Pd", "Pd", "Pd", "Pd", "Pd", "Pd", "Pd", "Si", "Si", "Si", "Ti", "Si", "Ti", "Ti", "Ti", "Ti", "Ti", "Ti", "Si", "Si", "Si", "Ti", "Ti", "Si", "Si", "Si", "Ti", "Si", "Si", "Si", "Si", "Si", "Si", "Ti", "Ti", "Si", "Si", "Si", "Si", "Si", "Si", "Si", "Si", "Si", "Si", "Si", "Si", "Si", "Si", "Si", "Si", "Si", "Si", "Si", "Si", "Si", "Si", "Si", "Si", "Si", "Si", "Si", "Si", "Si", "Si", "Si", "Si", "Si", "Si", "Si", "Si", "Si", "Si", "Si", "Si", "Si", "Si", "Si", "Si", "Si", "Si", "Si", "Si", "Si", "Si", "Si", "Si", "Si", "Si", "Si", "Si", "Si", "Si", "Si", "Si", "Si", "Si", "Si", "Si", "Si", "Si", "Si", "Si", "Si", "Si", "Si", "Si", "Si", "Si", "Si", "Si", "Si", "Si", "Si", "Si", "Si", "Si", "Si", "Si", "Si", "Si", "Si", "Si", "Si", "Si", "Si", "Si", "Si", "Si", "Si", "Si", "Pd", "Pd", "Ti", "Pd", "Pd", "Pd", "Pd", "Si", "Si", "Si", "Pd", "Si", "Pd", "Si", "Si", "Si", "Ti", "Ti", "Ti", "Ti", "Ti", "Ti", "Ti", "Ti", "Ti", "Ti", "Ti", "Ti", "Ti", "Ti", "Pd", "Pd", "Pd", "Pd", "Pd", "Pd", "Pd", "Ti", "Ti", "Ti", "Ti", "Ti", "Ti", "Ti", "Ti", "Ti", "Ti", "Ti", "Ti", "Ti", "Ti", "Pd", "Pd", "Pd", "Pd", "Pd", "Pd", "Pd", "Ti", "Ti", "Ti", "Ti", "Ti", "Ti", "Ti"], "cartesian_positions_angstrom": [[-0.629, 5.06, -15.385], [-7.143, 6.002, -15.516], [-2.694, 2.953, -15.488], [-11.002, 2.11, -15.328], [-5.022, 1.36, -15.423], [-9.161, 4.075, -15.476], [-13.3, 0.696, -15.21], [-11.796, 4.728, -14.231], [-5.723, 3.796, -14.296], [-14.361, 3.304, -14.086], [-7.946, 2.132, -14.225], [-0.518, 0.903, -14.425], [-9.337, 6.309, -14.035], [-2.883, 5.032, -13.905], [-5.206, 6.099, -13.875], [-14.075, 5.65, -13.542], [-12.428, 2.4, -13.268], [-3.009, 0.765, -13.357], [-3.898, 2.998, -13.071], [-1.226, 3.086, -12.994], [-11.501, 0.158, -12.633], [-10.181, 3.367, -12.536], [-7.431, 4.377, -12.452], [-5.813, 1.385, -12.33], [-14.293, 1.114, -12.01], [-8.589, 1.265, -12.165], [-9.433, 5.574, -11.417], [-2.322, 5.242, -11.438], [-4.883, 5.066, -11.621], [-13.742, 4.231, -11.28], [-1.46, 1.158, -11.295], [-12.15, 2.213, -10.916], [-7.265, 6.452, -10.75], [-3.248, 2.893, -10.588], [-3.978, 0.511, -10.629], [-6.179, 3.158, -10.506], [-0.677, 3.479, -10.545], [-8.707, 3.236, -10.486], [-12.708, 6.574, -10.402], [-0.129, 6.058, -10.429], [-10.033, 1.064, -10.021], [-11.252, 4.458, -9.96], [-13.507, 3.397, -8.605], [-7.69, 6.64, -8.381], [-3.893, 0.061, -8.297], [-1.8, 3.358, -8.281], [-5.776, 3.323, -8.216], [-11.662, 6.629, -8.2], [-9.587, 3.313, -8.255], [-0.077, 6.635, -8.161], [-3.802, 4.465, -7.538], [-13.548, 1.207, -7.512], [-9.638, 1.06, -7.453], [-5.826, 1.107, -7.446], [-1.967, 1.136, -7.454], [-7.688, 4.458, -7.447], [-11.626, 4.384, -7.424], [-15.289, 4.444, -7.407], [-5.77, 1.11, -5.104], [-7.693, 4.442, -5.104], [-1.923, 1.11, -5.104], [-3.846, 4.442, -5.104], [-13.462, 1.11, -5.104], [0.0, 4.442, -5.104], [-9.616, 1.11, -5.104], [-11.539, 4.442, -5.104], [-3.846, 2.221, -4.318], [-5.77, 5.552, -4.318], [0.0, 2.221, -4.318], [-1.923, 5.552, -4.318], [-11.539, 2.221, -4.318], [-13.462, 5.552, -4.318], [-7.693, 2.221, -4.318], [-9.616, 5.552, -4.318], [-3.846, 2.221, -1.963], [-5.77, 5.552, -1.963], [0.0, 2.221, -1.963], [-1.923, 5.552, -1.963], [-11.539, 2.221, -1.963], [-13.462, 5.552, -1.963], [-7.693, 2.221, -1.963], [-9.616, 5.552, -1.963], [-1.923, 3.331, -1.178], [-3.846, 0.0, -1.178], [-13.462, 3.331, -1.178], [0.0, 6.662, -1.178], [-9.616, 3.331, -1.178], [-11.539, 6.662, -1.178], [-5.77, 3.331, -1.178], [-7.693, 6.662, -1.178], [-1.923, 3.331, 1.178], [-3.846, 6.662, 1.178], [-13.462, 3.331, 1.178], [0.0, 6.662, 1.178], [-9.616, 3.331, 1.178], [-11.539, 6.662, 1.178], [-5.77, 3.331, 1.178], [-7.693, 6.662, 1.178], [0.0, 4.442, 1.963], [-1.923, 1.11, 1.963], [-11.539, 4.442, 1.963], [-13.462, 1.11, 1.963], [-7.693, 4.442, 1.963], [-9.616, 1.11, 1.963], [-3.846, 4.442, 1.963], [-5.77, 1.11, 1.963], [0.0, 4.442, 4.318], [-1.923, 1.11, 4.318], [-11.539, 4.442, 4.318], [-13.462, 1.11, 4.318], [-7.693, 4.442, 4.318], [-9.616, 1.11, 4.318], [-3.846, 4.442, 4.318], [-5.77, 1.11, 4.318], [-13.462, 5.552, 5.104], [0.0, 2.221, 5.104], [-9.616, 5.552, 5.104], [-11.539, 2.221, 5.104], [-5.77, 5.552, 5.104], [-7.693, 2.221, 5.104], [-1.923, 5.552, 5.104], [-3.846, 2.221, 5.104], [-9.591, 5.541, 7.415], [-11.46, 2.226, 7.45], [-1.922, 5.618, 7.471], [-15.281, 2.258, 7.434], [-3.754, 2.124, 7.473], [-7.643, 2.195, 7.49], [-5.665, 5.558, 7.532], [-13.449, 5.554, 7.509], [-1.877, 3.374, 8.149], [-11.483, 0.005, 8.167], [-7.728, 0.002, 8.314], [-9.54, 3.361, 8.291], [-5.682, 3.212, 8.285], [-13.365, 3.303, 8.32], [-0.029, 0.086, 8.292], [-3.78, 6.62, 8.499], [-6.722, 4.848, 9.736], [-14.903, 4.765, 9.7], [-13.41, 0.525, 10.011], [-0.471, 2.111, 10.033], [-4.35, 1.678, 10.176], [-11.3, 2.799, 10.103], [-10.301, 0.122, 10.273], [-2.566, 3.503, 10.421], [-9.199, 4.419, 10.456], [-7.959, 0.055, 10.839], [-2.995, 5.85, 10.881], [-0.595, 6.578, 11.007], [-6.944, 2.23, 11.022], [-4.908, 3.924, 11.05], [-11.778, 5.064, 11.024], [-13.627, 3.092, 10.913], [-5.35, 6.513, 12.0], [-0.764, 3.921, 12.19], [-2.652, 1.655, 12.177], [-9.527, 2.514, 12.167], [-11.916, 0.869, 12.232], [-7.338, 4.576, 12.35], [-13.964, 5.554, 12.257], [-14.573, 1.517, 12.762], [-9.867, 5.383, 12.93], [-3.316, 4.276, 13.193], [-5.367, 2.383, 13.237], [-12.11, 3.441, 13.063], [-7.606, 0.541, 13.34], [-1.17, 6.245, 13.429], [-3.548, 0.112, 14.176], [-10.098, 1.069, 14.315], [-5.666, 4.881, 14.414], [-1.274, 2.1, 14.418], [-7.826, 2.941, 14.428], [-14.542, 3.949, 14.35], [-12.222, 5.802, 14.366], [-1.522, 4.516, 15.386], [-14.689, 6.46, 15.256], [-10.292, 3.546, 15.122], [-12.596, 1.657, 15.113], [-8.117, 5.423, 15.268], [-3.665, 2.557, 15.385], [-5.807, 0.661, 15.413], [-14.913, 2.205, 16.439], [-12.73, 4.074, 16.293], [-8.286, 1.21, 16.401], [-10.486, 5.998, 16.329], [-6.086, 3.132, 16.423], [-1.734, 0.345, 16.473], [-3.904, 5.14, 16.443], [-4.077, 0.931, 17.62], [-1.89, 2.853, 17.409], [-12.89, 6.515, 17.166], [-15.116, 4.683, 17.333], [-10.713, 1.792, 17.108], [-6.343, 5.568, 17.318], [-8.547, 3.686, 17.247], [-2.139, 5.318, 18.58], [-15.189, 0.409, 18.544], [-10.95, 4.243, 18.29], [-12.956, 2.251, 18.314], [-8.751, 6.144, 18.513], [-4.34, 3.362, 18.511], [-6.618, 1.298, 18.537]]}}, {"contact_face": "(101)", "contact_strains_percent": [-4.0, -7.0], "area_angstrom2": 115.3, "formula": "Pd42Si143Ti63", "electron_barrier_eV": 0.35, "hole_barrier_eV": 0.77, "interface_energy_J_per_m2": -0.11, "rough_electron_barriers_at_the_semiconductors_upper_and_lower_faces_from_the_field_in_its_middle_eV": [0.41, 0.28], "depth_of_the_deepest_atom_whose_bonding_differs_from_the_bulks_angstrom": 3.9, "k_mesh": [4, 4, 1], "largest_force_eV_per_angstrom": 0.056, "relaxation_settled": true, "thickest_mixed_layer_angstrom": 3.7, "contact_atoms": 105, "contact_atoms_over_3.6_angstrom_from_the_semiconductors": 36, "structure_from_the_learned_potential": {"lattice_angstrom": [[11.539, 0.0, 0.0], [-5.77, 9.993, 0.0], [-2.964, 4.92, 37.957]], "species": ["Pd", "Pd", "Pd", "Pd", "Pd", "Pd", "Pd", "Pd", "Ti", "Ti", "Ti", "Ti", "Ti", "Ti", "Ti", "Ti", "Si", "Si", "Ti", "Ti", "Ti", "Ti", "Pd", "Pd", "Si", "Si", "Si", "Si", "Pd", "Pd", "Pd", "Si", "Pd", "Pd", "Si", "Si", "Ti", "Ti", "Pd", "Pd", "Ti", "Ti", "Si", "Si", "Si", "Si", "Si", "Si", "Si", "Si", "Si", "Si", "Si", "Si", "Si", "Si", "Si", "Si", "Si", "Si", "Si", "Si", "Si", "Si", "Si", "Si", "Si", "Si", "Si", "Si", "Si", "Si", "Si", "Si", "Si", "Si", "Si", "Si", "Si", "Si", "Si", "Si", "Si", "Si", "Si", "Si", "Si", "Si", "Si", "Si", "Si", "Si", "Si", "Si", "Si", "Si", "Si", "Si", "Si", "Si", "Si", "Si", "Si", "Si", "Si", "Si", "Si", "Si", "Si", "Si", "Si", "Si", "Si", "Si", "Si", "Si", "Si", "Si", "Si", "Si", "Si", "Si", "Si", "Si", "Si", "Si", "Si", "Si", "Si", "Si", "Si", "Si", "Si", "Si", "Si", "Si", "Si", "Si", "Si", "Si", "Si", "Si", "Si", "Si", "Si", "Si", "Si", "Si", "Si", "Si", "Si", "Si", "Si", "Si", "Si", "Si", "Si", "Si", "Si", "Si", "Si", "Si", "Si", "Si", "Si", "Si", "Si", "Si", "Pd", "Pd", "Pd", "Ti", "Ti", "Ti", "Pd", "Si", "Si", "Si", "Si", "Pd", "Pd", "Pd", "Pd", "Si", "Ti", "Ti", "Si", "Ti", "Si", "Ti", "Ti", "Pd", "Ti", "Ti", "Ti", "Ti", "Ti", "Ti", "Ti", "Si", "Pd", "Pd", "Pd", "Pd", "Pd", "Pd", "Pd", "Pd", "Ti", "Ti", "Ti", "Ti", "Ti", "Ti", "Ti", "Ti", "Ti", "Ti", "Ti", "Ti", "Ti", "Ti", "Ti", "Ti", "Pd", "Pd", "Pd", "Pd", "Pd", "Pd", "Pd", "Pd", "Ti", "Ti", "Ti", "Ti", "Ti", "Ti", "Ti", "Ti", "Ti", "Ti", "Ti", "Ti", "Ti", "Ti", "Ti", "Ti"], "cartesian_positions_angstrom": [[3.312, 0.377, -17.642], [8.461, 1.59, -17.621], [1.861, 2.914, -17.543], [5.553, 6.677, -17.484], [4.105, 9.2, -17.533], [-1.082, 7.876, -17.441], [6.99, 4.214, -17.375], [0.413, 5.439, -17.289], [3.049, 7.05, -16.483], [-3.611, 7.917, -16.475], [-0.605, 3.23, -16.409], [6.03, 1.88, -16.356], [4.67, 4.424, -16.288], [1.519, 9.474, -16.334], [-2.206, 5.577, -16.314], [1.096, 0.659, -16.12], [3.531, 2.192, -15.806], [8.48, 3.12, -15.756], [0.448, 7.292, -15.377], [-1.434, 9.638, -15.422], [2.154, 4.485, -15.396], [9.904, 0.839, -15.38], [5.519, 8.372, -15.266], [6.73, 5.826, -14.923], [4.282, 6.262, -14.463], [-0.379, 5.167, -14.385], [0.152, 2.208, -14.197], [-3.722, 8.889, -14.062], [7.73, 1.374, -13.997], [3.0, 8.592, -13.935], [-2.227, 6.825, -13.946], [6.848, 3.674, -13.939], [5.03, 2.094, -13.81], [2.378, 1.458, -13.752], [0.616, 9.432, -13.788], [1.982, 6.298, -13.564], [9.539, 3.499, -13.361], [5.628, 9.982, -13.059], [1.16, 3.958, -12.884], [-1.642, 9.446, -12.815], [4.049, 4.436, -12.786], [5.829, 7.309, -12.701], [-1.897, 5.674, -11.687], [7.763, 2.145, -11.622], [3.826, 8.812, -11.564], [3.864, 2.049, -11.553], [-0.057, 2.288, -11.522], [-3.859, 8.921, -11.522], [0.134, 8.889, -11.294], [5.887, 5.327, -11.231], [1.976, 5.671, -11.243], [9.566, 3.422, -10.676], [2.017, 3.281, -10.659], [-3.789, 6.658, -10.65], [5.812, 3.098, -10.625], [-0.026, 6.67, -10.582], [11.502, 0.058, -10.574], [4.006, 6.642, -10.553], [2.041, 10.007, -10.559], [-1.889, 9.966, -10.453], [-1.942, 3.373, -8.298], [1.933, 3.353, -8.284], [7.677, 6.675, -8.277], [5.773, 3.285, -8.262], [-0.007, 6.667, -8.237], [-0.006, 0.03, -8.231], [1.954, 9.991, -8.223], [3.873, 6.657, -8.209], [-1.933, 9.97, -8.143], [7.669, 4.451, -7.482], [-0.001, 4.446, -7.481], [3.868, 4.424, -7.471], [9.612, 1.153, -7.466], [5.779, 7.788, -7.462], [1.931, 7.767, -7.461], [1.922, 1.141, -7.46], [5.788, 1.09, -7.445], [-1.937, 7.74, -7.443], [7.693, 4.442, -5.104], [5.77, 7.773, -5.104], [9.616, 1.11, -5.104], [0.0, 4.442, -5.104], [-1.923, 7.773, -5.104], [1.923, 1.11, -5.104], [3.846, 4.442, -5.104], [1.923, 7.773, -5.104], [5.77, 1.11, -5.104], [-1.923, 5.552, -4.318], [-3.846, 8.883, -4.318], [0.0, 2.221, -4.318], [1.923, 5.552, -4.318], [0.0, 8.883, -4.318], [3.846, 2.221, -4.318], [5.77, 5.552, -4.318], [3.846, 8.883, -4.318], [7.693, 2.221, -4.318], [-1.923, 5.552, -1.963], [-3.846, 8.883, -1.963], [0.0, 2.221, -1.963], [1.923, 5.552, -1.963], [0.0, 8.883, -1.963], [3.846, 2.221, -1.963], [5.77, 5.552, -1.963], [3.846, 8.883, -1.963], [7.693, 2.221, -1.963], [0.0, 6.662, -1.178], [-1.923, 9.993, -1.178], [1.923, 3.331, -1.178], [3.846, 6.662, -1.178], [1.923, 9.993, -1.178], [5.77, 3.331, -1.178], [-3.846, 6.662, -1.178], [0.0, 0.0, -1.178], [-1.923, 3.331, -1.178], [0.0, 6.662, 1.178], [-1.923, 9.993, 1.178], [1.923, 3.331, 1.178], [3.846, 6.662, 1.178], [1.923, 9.993, 1.178], [5.77, 3.331, 1.178], [-3.846, 6.662, 1.178], [5.77, 9.993, 1.178], [-1.923, 3.331, 1.178], [1.923, 7.773, 1.963], [5.77, 1.11, 1.963], [3.846, 4.442, 1.963], [5.77, 7.773, 1.963], [9.616, 1.11, 1.963], [7.693, 4.442, 1.963], [-1.923, 7.773, 1.963], [1.923, 1.11, 1.963], [0.0, 4.442, 1.963], [1.923, 7.773, 4.318], [5.77, 1.11, 4.318], [3.846, 4.442, 4.318], [5.77, 7.773, 4.318], [9.616, 1.11, 4.318], [7.693, 4.442, 4.318], [-1.923, 7.773, 4.318], [1.923, 1.11, 4.318], [0.0, 4.442, 4.318], [3.846, 8.883, 5.104], [7.693, 2.221, 5.104], [5.77, 5.552, 5.104], [-3.846, 8.883, 5.104], [0.0, 2.221, 5.104], [-1.923, 5.552, 5.104], [0.0, 8.883, 5.104], [3.846, 2.221, 5.104], [1.923, 5.552, 5.104], [5.875, 5.563, 7.453], [-0.062, 2.165, 7.45], [3.892, 8.929, 7.46], [1.892, 5.531, 7.439], [-3.895, 8.928, 7.441], [-2.087, 5.496, 7.446], [3.91, 2.317, 7.468], [-0.098, 8.968, 7.474], [7.734, 2.235, 7.508], [-0.126, 6.591, 7.981], [1.871, 3.284, 8.178], [3.856, 6.647, 8.2], [3.741, 0.115, 8.225], [1.953, 9.94, 8.411], [-3.812, 6.785, 8.433], [-5.745, 10.009, 8.448], [-1.852, 3.353, 8.44], [5.821, 3.38, 8.5], [0.743, 8.09, 9.614], [3.625, 4.028, 9.889], [0.842, 5.271, 9.997], [5.75, 6.015, 10.022], [8.097, 2.037, 10.099], [4.027, 8.567, 10.082], [-2.746, 5.102, 10.157], [2.876, 0.363, 10.419], [1.669, 2.521, 10.496], [3.1, 6.306, 10.575], [-1.061, 6.791, 10.679], [-3.347, 7.919, 10.797], [-0.785, 3.038, 10.755], [0.357, 0.283, 10.912], [6.136, 3.515, 10.908], [1.867, 9.644, 10.99], [-0.765, 9.493, 11.692], [3.866, 2.246, 11.995], [6.002, 8.11, 12.11], [1.087, 7.228, 12.074], [9.835, 1.274, 12.212], [2.149, 4.515, 12.2], [8.492, 3.617, 12.309], [7.062, 5.754, 12.305], [4.536, 6.06, 12.711], [-0.403, 4.955, 12.802], [7.343, 1.306, 12.906], [3.5, 8.76, 12.892], [-3.211, 9.834, 12.979], [-1.804, 7.327, 13.054], [0.972, 2.329, 13.006], [5.968, 3.601, 13.346], [0.082, 0.093, 13.935], [0.882, 8.955, 13.964], [5.074, 1.332, 14.165], [-1.382, 2.764, 14.212], [3.657, 3.908, 14.217], [2.321, 6.444, 14.191], [-4.186, 7.676, 14.229], [-2.673, 5.228, 14.342], [1.169, 4.153, 15.118], [7.646, 2.923, 15.186], [-0.15, 6.687, 15.163], [6.242, 5.4, 15.158], [-1.615, 9.119, 15.149], [4.831, 7.854, 15.098], [2.642, 1.635, 15.118], [9.136, 0.435, 15.038], [3.763, 5.652, 16.28], [-1.249, 4.391, 16.292], [2.339, 8.17, 16.234], [-2.711, 6.918, 16.3], [6.681, 0.593, 16.238], [-4.181, 9.373, 16.192], [5.225, 3.111, 16.252], [0.168, 1.824, 16.163], [9.255, 2.107, 17.173], [4.223, 0.878, 17.213], [7.814, 4.638, 17.248], [2.776, 3.37, 17.188], [6.342, 7.121, 17.301], [1.33, 5.897, 17.298], [4.894, 9.595, 17.184], [-0.111, 8.395, 17.357], [0.347, 3.593, 18.307], [6.827, 2.359, 18.39], [-1.109, 6.152, 18.316], [5.378, 4.85, 18.348], [-2.572, 8.687, 18.386], [3.912, 7.41, 18.397], [1.79, 1.135, 18.356], [2.49, 9.898, 18.418], [2.85, 5.069, 19.386], [-2.175, 3.869, 19.344], [1.432, 7.608, 19.46], [-3.554, 6.351, 19.421], [5.706, 0.114, 19.451], [-5.093, 8.853, 19.362], [4.234, 2.582, 19.398], [-0.764, 1.318, 19.245]]}, "structure_relaxed_in_r2scan": {"lattice_angstrom": [[11.539, 0.0, 0.0], [-5.77, 9.993, 0.0], [-2.93, 4.973, 37.931]], "species": ["Pd", "Pd", "Pd", "Pd", "Pd", "Pd", "Pd", "Pd", "Ti", "Ti", "Ti", "Ti", "Ti", "Ti", "Ti", "Ti", "Si", "Si", "Ti", "Ti", "Ti", "Ti", "Pd", "Pd", "Si", "Si", "Si", "Si", "Pd", "Pd", "Pd", "Si", "Pd", "Pd", "Si", "Si", "Ti", "Ti", "Pd", "Pd", "Ti", "Ti", "Si", "Si", "Si", "Si", "Si", "Si", "Si", "Si", "Si", "Si", "Si", "Si", "Si", "Si", "Si", "Si", "Si", "Si", "Si", "Si", "Si", "Si", "Si", "Si", "Si", "Si", "Si", "Si", "Si", "Si", "Si", "Si", "Si", "Si", "Si", "Si", "Si", "Si", "Si", "Si", "Si", "Si", "Si", "Si", "Si", "Si", "Si", "Si", "Si", "Si", "Si", "Si", "Si", "Si", "Si", "Si", "Si", "Si", "Si", "Si", "Si", "Si", "Si", "Si", "Si", "Si", "Si", "Si", "Si", "Si", "Si", "Si", "Si", "Si", "Si", "Si", "Si", "Si", "Si", "Si", "Si", "Si", "Si", "Si", "Si", "Si", "Si", "Si", "Si", "Si", "Si", "Si", "Si", "Si", "Si", "Si", "Si", "Si", "Si", "Si", "Si", "Si", "Si", "Si", "Si", "Si", "Si", "Si", "Si", "Si", "Si", "Si", "Si", "Si", "Si", "Si", "Si", "Si", "Si", "Si", "Si", "Si", "Si", "Si", "Si", "Si", "Pd", "Pd", "Pd", "Ti", "Ti", "Ti", "Pd", "Si", "Si", "Si", "Si", "Pd", "Pd", "Pd", "Pd", "Si", "Ti", "Ti", "Si", "Ti", "Si", "Ti", "Ti", "Pd", "Ti", "Ti", "Ti", "Ti", "Ti", "Ti", "Ti", "Si", "Pd", "Pd", "Pd", "Pd", "Pd", "Pd", "Pd", "Pd", "Ti", "Ti", "Ti", "Ti", "Ti", "Ti", "Ti", "Ti", "Ti", "Ti", "Ti", "Ti", "Ti", "Ti", "Ti", "Ti", "Pd", "Pd", "Pd", "Pd", "Pd", "Pd", "Pd", "Pd", "Ti", "Ti", "Ti", "Ti", "Ti", "Ti", "Ti", "Ti", "Ti", "Ti", "Ti", "Ti", "Ti", "Ti", "Ti", "Ti"], "cartesian_positions_angstrom": [[3.331, 0.378, -17.679], [8.481, 1.576, -17.641], [1.879, 2.874, -17.578], [5.549, 6.671, -17.47], [4.115, 9.18, -17.517], [-1.073, 7.885, -17.429], [7.006, 4.201, -17.377], [0.427, 5.414, -17.189], [3.061, 7.027, -16.443], [-3.637, 7.938, -16.485], [-0.568, 3.19, -16.413], [6.05, 1.856, -16.363], [4.723, 4.4, -16.238], [1.516, 9.467, -16.349], [-2.187, 5.582, -16.354], [1.09, 0.646, -16.066], [3.519, 2.172, -15.847], [8.536, 3.104, -15.799], [0.469, 7.33, -15.325], [-1.49, 9.62, -15.434], [2.227, 4.459, -15.349], [9.874, 0.793, -15.341], [5.472, 8.361, -15.221], [6.763, 5.918, -14.939], [4.288, 6.204, -14.416], [-0.347, 5.152, -14.49], [0.085, 2.163, -14.151], [-3.732, 8.856, -14.064], [7.706, 1.429, -13.96], [2.924, 8.623, -13.897], [-2.221, 6.81, -13.952], [6.781, 3.698, -14.203], [4.962, 2.184, -13.839], [2.351, 1.445, -13.728], [0.57, 9.511, -13.781], [1.99, 6.303, -13.56], [9.504, 3.538, -13.386], [5.663, 9.953, -13.008], [1.12, 3.933, -12.918], [-1.686, 9.405, -12.802], [3.956, 4.499, -12.588], [5.907, 7.257, -12.732], [-1.913, 5.683, -11.703], [7.778, 2.127, -11.597], [3.881, 8.806, -11.571], [3.86, 2.053, -11.6], [-0.08, 2.308, -11.521], [-3.859, 8.908, -11.506], [0.152, 8.911, -11.3], [5.896, 5.323, -11.165], [1.962, 5.668, -11.234], [9.554, 3.429, -10.672], [2.018, 3.282, -10.685], [-3.777, 6.668, -10.619], [5.822, 3.078, -10.633], [-0.038, 6.688, -10.596], [11.526, 0.105, -10.547], [4.004, 6.638, -10.548], [2.082, 9.992, -10.562], [-1.849, 9.988, -10.473], [-1.946, 3.374, -8.301], [1.932, 3.359, -8.302], [7.668, 6.669, -8.26], [5.77, 3.28, -8.273], [-0.01, 6.668, -8.244], [-0.008, 0.037, -8.213], [1.952, 9.984, -8.227], [3.868, 6.657, -8.213], [-1.935, 9.969, -8.159], [7.666, 4.443, -7.476], [-0.005, 4.446, -7.484], [3.865, 4.425, -7.473], [9.602, 1.156, -7.464], [5.772, 7.793, -7.456], [1.928, 7.764, -7.459], [1.924, 1.149, -7.465], [5.788, 1.086, -7.446], [-1.94, 7.74, -7.444], [7.693, 4.442, -5.104], [5.77, 7.773, -5.104], [9.616, 1.11, -5.104], [0.0, 4.442, -5.104], [-1.923, 7.773, -5.104], [1.923, 1.11, -5.104], [3.846, 4.442, -5.104], [1.923, 7.773, -5.104], [5.77, 1.11, -5.104], [-1.923, 5.552, -4.318], [-3.846, 8.883, -4.318], [0.0, 2.221, -4.318], [1.923, 5.552, -4.318], [0.0, 8.883, -4.318], [3.846, 2.221, -4.318], [5.77, 5.552, -4.318], [3.846, 8.883, -4.318], [7.693, 2.221, -4.318], [-1.923, 5.552, -1.963], [-3.846, 8.883, -1.963], [0.0, 2.221, -1.963], [1.923, 5.552, -1.963], [0.0, 8.883, -1.963], [3.846, 2.221, -1.963], [5.77, 5.552, -1.963], [3.846, 8.883, -1.963], [7.693, 2.221, -1.963], [0.0, 6.662, -1.178], [-1.923, 9.993, -1.178], [1.923, 3.331, -1.178], [3.846, 6.662, -1.178], [1.923, 9.993, -1.178], [5.77, 3.331, -1.178], [-3.846, 6.662, -1.178], [0.0, 0.0, -1.178], [-1.923, 3.331, -1.178], [0.0, 6.662, 1.178], [-1.923, 9.993, 1.178], [1.923, 3.331, 1.178], [3.846, 6.662, 1.178], [1.923, 9.993, 1.178], [5.77, 3.331, 1.178], [-3.846, 6.662, 1.178], [5.77, 9.993, 1.178], [-1.923, 3.331, 1.178], [1.923, 7.773, 1.963], [5.77, 1.11, 1.963], [3.846, 4.442, 1.963], [5.77, 7.773, 1.963], [9.616, 1.11, 1.963], [7.693, 4.442, 1.963], [-1.923, 7.773, 1.963], [1.923, 1.11, 1.963], [0.0, 4.442, 1.963], [1.923, 7.773, 4.318], [5.77, 1.11, 4.318], [3.846, 4.442, 4.318], [5.77, 7.773, 4.318], [9.616, 1.11, 4.318], [7.693, 4.442, 4.318], [-1.923, 7.773, 4.318], [1.923, 1.11, 4.318], [0.0, 4.442, 4.318], [3.846, 8.883, 5.104], [7.693, 2.221, 5.104], [5.77, 5.552, 5.104], [-3.846, 8.883, 5.104], [0.0, 2.221, 5.104], [-1.923, 5.552, 5.104], [0.0, 8.883, 5.104], [3.846, 2.221, 5.104], [1.923, 5.552, 5.104], [5.9, 5.561, 7.446], [-0.078, 2.159, 7.444], [3.909, 8.923, 7.456], [1.902, 5.521, 7.429], [-3.891, 8.922, 7.447], [-2.069, 5.511, 7.451], [3.926, 2.324, 7.462], [-0.062, 8.984, 7.488], [7.735, 2.256, 7.518], [-0.096, 6.609, 7.953], [1.874, 3.263, 8.158], [3.869, 6.637, 8.191], [3.759, 0.119, 8.223], [1.978, 9.946, 8.447], [-3.803, 6.779, 8.451], [-5.743, 10.006, 8.438], [-1.846, 3.374, 8.459], [5.831, 3.39, 8.503], [0.773, 8.045, 9.63], [3.578, 4.032, 9.896], [0.744, 5.214, 10.007], [5.707, 5.974, 10.022], [8.078, 2.042, 10.14], [4.011, 8.54, 10.092], [-2.73, 5.114, 10.193], [2.873, 0.347, 10.428], [1.641, 2.518, 10.477], [3.001, 6.302, 10.504], [-1.07, 6.803, 10.681], [-3.37, 7.894, 10.814], [-0.852, 3.003, 10.767], [0.384, 0.256, 10.881], [6.069, 3.449, 10.914], [1.835, 9.643, 11.025], [-0.77, 9.492, 11.756], [3.816, 2.228, 12.006], [5.914, 8.102, 12.102], [1.068, 7.177, 12.115], [9.843, 1.255, 12.205], [2.137, 4.507, 12.203], [8.431, 3.673, 12.316], [6.959, 5.766, 12.337], [4.382, 6.119, 12.632], [-0.416, 4.932, 12.823], [7.351, 1.325, 12.931], [3.459, 8.768, 12.919], [-3.249, 9.814, 12.989], [-1.778, 7.312, 13.06], [0.98, 2.31, 12.994], [5.942, 3.613, 13.353], [0.051, 0.086, 13.893], [0.889, 8.979, 13.922], [5.065, 1.338, 14.198], [-1.43, 2.722, 14.178], [3.66, 3.926, 14.219], [2.301, 6.43, 14.292], [-4.184, 7.672, 14.236], [-2.689, 5.227, 14.35], [1.161, 4.144, 15.115], [7.626, 2.939, 15.195], [-0.165, 6.687, 15.147], [6.21, 5.417, 15.197], [-1.59, 9.124, 15.133], [4.821, 7.842, 15.097], [2.632, 1.64, 15.09], [9.118, 0.434, 15.078], [3.8, 5.676, 16.322], [-1.226, 4.399, 16.276], [2.353, 8.197, 16.248], [-2.699, 6.952, 16.294], [6.702, 0.614, 16.262], [-4.152, 9.395, 16.183], [5.234, 3.13, 16.25], [0.183, 1.83, 16.148], [9.285, 2.143, 17.162], [4.234, 0.902, 17.178], [7.849, 4.672, 17.242], [2.793, 3.39, 17.168], [6.367, 7.138, 17.342], [1.356, 5.917, 17.272], [4.935, 9.618, 17.172], [-0.093, 8.415, 17.356], [0.385, 3.606, 18.279], [6.849, 2.393, 18.385], [-1.08, 6.165, 18.29], [5.414, 4.851, 18.345], [-2.557, 8.733, 18.368], [3.941, 7.45, 18.395], [1.818, 1.157, 18.368], [2.522, 9.943, 18.416], [2.9, 5.109, 19.371], [-2.125, 3.921, 19.336], [1.49, 7.673, 19.43], [-3.481, 6.381, 19.401], [5.758, 0.15, 19.464], [-5.032, 8.891, 19.362], [4.275, 2.593, 19.4], [-0.707, 1.366, 19.249]]}}], "notes_on_the_results": {"notes": ["in all of its cells the two crystals have mixed, so the interface isn't abrupt: the barrier there is that of the mixed layer found, and not of the contact's own crystal and face, and the interface energy includes the heat of that reaction, as far as this thin cell and short search let it go", "the search could add or remove atoms at the chemical potentials given, as if from a reservoir, and the interface energy includes what that gained; had the two crystals been their only source, with pure elements left over, the same cells would give 0.28 J/m², or less if those elements reacted in turn"]}, "run_times": ["structure search with the learned potential PET-MAD, 6 runs (203 to 248 atoms): 639 to 1,244 s each on 16 vCPUs (AMD EPYC, Intel Xeon).", "r²SCAN relaxation in our DFT code, 4 runs (203 to 248 atoms): 234 to 675 s each on 16 vCPUs (AMD EPYC, Intel Xeon).", "r²SCAN single point in our DFT code (218 atoms): 956 s on 60 vCPUs (Intel Xeon).", "r²SCAN single point in our DFT code, 2 runs (218 to 248 atoms): 148 to 303 s each on 60 vCPUs (AMD EPYC, Intel Xeon).", "r²SCAN single point in our DFT code (203 atoms): 194 s on 16 vCPUs (AMD EPYC)."]}